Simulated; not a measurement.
{"formula": "Ba4LaPu3O12", "space_group": "Im-3m", "property": "magnetic ground state among collinear orders", "method": {"name": "r²SCAN", "program": "dft", "known_error": "On compounds of Ce, Yb and the actinides in our tests, it told rightly whether a magnet has a net moment or is an antiferromagnet in 29 of 41, and gave moments to 30 of 43 that have no magnetic order."}, "notes": ["The moments are spins alone, and a site's is that within a sphere whose radius is about 0.4 of its atom's shortest bond.", "A label such as O2 counts that element's sites, in the structure's order.", "The values with spin–orbit coupling rest on a further run, with no atom moved and the spins started along c. All the others leave it out. A small change in an actinide's spin doesn't show that the coupling matters little.", "A partly filled 5f shell has several states in r²SCAN, and a calculation can end in one that is up to 0.1 eV per atom above the lowest, with another gap and another ranking of the magnetic orders.", "The moments on plutonium are the spins alone, without the orbital moment, which opposes the spin and is usually as large or larger. The real moments on plutonium, and their order, may be quite different, or they may vanish.", "r²SCAN can give a metal moments that are too large, or that the real one lacks, and can choose the wrong order."], "caution": "Some of these results are doubtful; see the notes after them.", "structure": {"cell": {"a": 8.854}, "sites": [["Ba", "8c", 0.25, 0.25, 0.25], ["La", "2a", 0, 0, 0], ["Pu", "6b", 0, 0.5, 0.5], ["O", "12d", 0.25, 0, 0.5], ["O", "12e", 0.263, 0, 0]], "relaxed_in": "r²SCAN", "starting_structure": "a calculated one from the Alexandria database"}, "values": {"magnetic_order": "antiferromagnetic", "kind_of_order_is_decided_in_this_method": true, "net_moment_μB_per_formula_unit": 0.0, "site_moments_μB": {"Pu": [3.25, -3.25], "O2": [0.06, -0.06]}, "with_spin_orbit": {"sizes_of_spin_moments_μB": {"Pu": 3.08}}, "without_it_on_the_same_k_points": {"sizes_of_spin_moments_μB": {"Pu": 3.25}}, "list_of_orders_from_another_structure_or_filling": [{"order": "the ground state's order (spins opposed in all of the Pu–Pu pairs at 4.43 Å)", "energy_meV_per_magnetic_atom": -92}, {"order": "spins opposed in 2/3 of the Pu–Pu pairs at 4.43 Å", "energy_meV_per_magnetic_atom": -84}, {"order": "spins opposed in 1/3 of the Pu–Pu pairs at 4.43 Å", "energy_meV_per_magnetic_atom": -74}, {"order": "parallel spins", "energy_meV_per_magnetic_atom": 0}]}, "ground_state": {"method": "r²SCAN", "program": "dft", "energy_above_hull_meV_per_atom": 62}, "notes_on_the_results": {"notes": ["By their coarse meshes of k-points, the list's energies can be several meV off.", "Spins are opposed in all of the Pu–Pu pairs at 4.43 Å and in none at 6.26 Å. The spins form alternating (111) layers, 2.6 Å apart. The pairs that O bridges at over 140° are Pu–O–Pu at 4.43 Å (180°), all opposed.", "This is the lowest state found from 12 collinear starts. The list's distances and energies, per Pu, are from rougher runs with fewer k-points, on the structure to which parallel spins first relaxed. With the full k-points, and relaxed only where that promised a gain, this state lies 18.7 meV per Pu below parallel spins. Relaxing this order promised next to no gain, so its structure is the one to which the parallel start relaxed.", "Parallel spins gain 73 meV per Pu on leaving the crystal's symmetry, under which the electrons share a degenerate level's orbitals equally. That comes from filling some of those orbitals rather than others, together with the distortion, and mostly from the filling if the atoms hardly move. The comparison of the orders allows for it.", "Spin–orbit coupling, which the search of orders leaves out, splits an f shell's levels by itself, so the real crystal may gain nothing by distorting.", "The list is from before parallel spins gained 73 meV per Pu, so its differences hold much of that gain, and aren't couplings of the spins.", "The ground state's Fermi level lies less than 0.1 eV above a gap of about 0.6 eV, with 4 electrons between them for every 40 atoms, and less than 0.1 eV below a gap of about 1.1 eV, with 2 holes between them for every 40 atoms. r²SCAN puts the filled 5f levels of plutonium too high and the empty ones too low, which can close a gap. Such salts are usually insulators, so the real crystal may well have a gap."]}}